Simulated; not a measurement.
{"formula": "AgCuAl2O4", "space_group": "P-6m2", "property": "elastic stiffness", "method": {"name": "r²SCAN, from the stresses under strains of about 1% with the atoms relaxed, at 0 K", "program": "dft", "known_error": "In our tests of r²SCAN on semiconductors and insulators without moments, the bulk modulus was typically 6% from the measured one (167 crystals), and the shear modulus 4%, mostly too high (57)."}, "notes": ["The constants are the independent ones, in Voigt's notation, with x along a and y in the plane of a and b.", "The first three moduli are a polycrystal's, as Hill's means of Reuss's and Voigt's bounds, and they give the sound speeds and the Debye temperature. The hydrostatic bulk modulus is a single crystal's, in the limit of zero pressure. The minimum conductivity is Cahill's estimate of what vibrations alone would carry in the same solid fully disordered, at high temperature, and isn't the crystal's.", "An elastically stable crystal can still have unstable vibrations.", "The remaining notes are on the crystal's structure and ground state.", "r²SCAN binds monovalent Cu in oxides too weakly against divalent Cu and the metal, by about 0.1 eV for each Cu atom in our test against measurement. So it makes Cu₂O unstable against CuO and Cu, though the real one is stable.", "r²SCAN puts Cu's and Ag's filled d levels too high, so such a compound's gap is typically 0.8 to 1.5 eV too narrow, and can close."], "caution": "Some of these results are doubtful; see the notes after them.", "values": {"bulk_modulus_GPa": 181, "shear_modulus_GPa": 71.6, "young_modulus_GPa": 190, "poisson_ratio": 0.33, "elastically_stable": true, "elastic_constants_GPa": {"C11": 318, "C12": 86.5, "C13": 77.7, "C33": 548, "C44": 24.2}, "density_g_per_cm3": 5.75, "hydrostatic_bulk_modulus_GPa": 176, "bulk_modulus_bounds_GPa": [176, 185], "shear_modulus_bounds_GPa": [47.5, 95.8], "universal_anisotropy_index": 5.1, "bulk_over_shear_modulus": 2.53, "young_moduli_along_x_y_z_GPa": [289, 289, 519], "linear_compressibilities_along_x_y_z_per_TPa": [2.24, 2.24, 1.19], "longitudinal_sound_speed_km_per_s": 6.94, "transverse_sound_speed_km_per_s": 3.53, "mean_sound_speed_km_per_s": 3.96, "debye_temperature_K": 539, "minimum_lattice_thermal_conductivity_W_per_m_K": 1.6}, "structure": {"cell": {"a": 2.864, "c": 11.775}, "sites": [["Ag", "1a", 0, 0, 0], ["Cu", "1d", "1/3", "2/3", 0.5], ["Al", "2i", "2/3", "1/3", 0.2606], ["O", "2g", 0, 0, 0.1794], ["O", "2h", "1/3", "2/3", 0.3421]], "relaxed_in": "r²SCAN", "starting_structure": "a calculated one from the Open Quantum Materials Database"}, "ground_state": {"method": "r²SCAN", "program": "dft", "energy_above_hull_meV_per_atom": 26, "magnetic_order": "none"}, "notes_on_the_results": {"notes": ["The crystal is so anisotropic that its polycrystal's shear modulus, and what follows from that, is only a rough guide."]}, "run_times": {"this_property": ["r²SCAN relaxation in a fixed cell for the elastic constants, 3 runs (8 atoms, 300 k-points): from 8 s (3 steps) to 11 s (1 step) on 4 vCPUs (AMD EPYC), summing to 28 s.", "r²SCAN relaxation in a fixed cell for the elastic constants, 2 runs (8 atoms, 300 k-points, 5 steps): 37 to 60 s each on 16 vCPUs.", "Together these used 28 vCPU-minutes."]}}